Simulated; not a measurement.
{"formula": "Ba2NiTaO6", "space_group": "Fm-3m", "property": "electric field gradients and quadrupole couplings", "method": {"name": "r²SCAN+U (U = 2.4 eV on Ni)", "program": "our DFT code", "known_error": "In our tests on 74 crystals, none a known magnet or with a U, 83 quadrupole couplings lay typically 10% from the measured ones, but small ones can be far off, and in four salts with nearly degenerate d orbitals Fe's Mössbauer splittings were mostly 1.6 to 3 times too large."}, "notes": ["The gradients are for atoms at rest. Vzz is the tensor's principal value of largest size. A coupling is the size of eQVzz/h, for the isotope's tabulated quadrupole moment Q (Stone, IAEA, INDC(NDS)-0833, 2021).", "Spin–orbit coupling is left out, which can move the gradients at and beside Ta. In our tests it moved some heavy elements' by next to nothing, and Bi's in Bi₂Se₃ by over half.", "The gradient at Ni is less sure than the known error says. In our repeats of gradients over 0.3 × 10²¹ V/m² that passed our other checks, our DFT code's and VASP's sizes differed by over a quarter at 17 of 48 sites of Ni and 12 of 44 of Ir, against 4% of all others.", "The gradients are those of the magnetic state, whose order, uneven filling of the orbitals or slight distortion can give a site a gradient or an asymmetry that the structure's symmetry forbids. Where it makes a site's atoms differ, the largest is given. An NQR line leaves out the hyperfine field of that order, which would split it.", "The remaining notes are on the crystal's structure and ground state.", "r²SCAN+U can choose the wrong magnetic order, or give one to a crystal that really has none."], "caution": "Some of these results are doubtful; see the notes after them.", "values": {"sites": {"Ba": {"Vzz_1e21_V_per_m2": 0.0}, "Ni": {"Vzz_1e21_V_per_m2": -0.01}, "Ta": {"Vzz_1e21_V_per_m2": -0.02}, "O": {"Vzz_1e21_V_per_m2": 7.63, "asymmetry": 0.0, "Vzz_axis": "along ⟨100⟩ (along its bonds to Ni and Ta)", "isotope": "17O", "quadrupole_coupling_size_MHz": 4.72, "highest_NQR_line_MHz": 1.42}}}, "structure": {"cell": {"a": 8.064}, "sites": [["Ba", "8c", 0.25, 0.25, 0.25], ["Ni", "4a", 0, 0, 0], ["Ta", "4b", 0.5, 0.5, 0.5], ["O", "24e", 0.2533, 0, 0]], "relaxed_in": "r²SCAN+U (U = 2.4 eV on Ni)", "starting_structure": "a calculated one from the Open Quantum Materials Database"}, "ground_state": {"method": "r²SCAN+U", "program": "our DFT code", "energy_above_hull_meV_per_atom": 68, "magnetic_order": "ferromagnetic"}, "notes_on_the_results": {"notes": ["Among the atoms of O, Vzz lies along 3 different directions.", "By Löwdin's projections, O's p orbital along the axis of Vzz holds 1.55 electrons, and the two across it 1.70 each on average. These counts move charge from anions to cations, so they compare only between sites with like neighbours, and to about 0.03 electron. In our tests an imbalance of under 0.2 electron followed the gradient poorly.", "At Ni and Ta, a coarser mesh of k-points may change the gradient by up to a quarter, or by 0.04 × 10²¹ V/m² where it is small.", "At Ni the asymmetry comes out as 0.04, and 61Ni's coupling and highest NQR line as 0.04 and 0.02 MHz. Only Vzz is given as a value, and it shows only that the gradient is near zero, since in a metal so small a one may be mostly the k-mesh's noise.", "At Ta the asymmetry comes out as 0.15, and 181Ta's coupling and highest NQR line as 1.23 and 0.262 MHz. Only Vzz is given as a value, and it shows only that the gradient is near zero, since in a metal so small a one may be mostly the k-mesh's noise.", "The remaining notes are on the crystal's structure and ground state.", "The crystal's relaxation began in space group I4/mmm with 10 atoms in the primitive cell, and ended within 0.03 Å of the higher symmetry of space group Fm-3m.", "The electrons with a U may settle in several states, and this is the lowest that a search found in this cell.", "The crystal comes out as a metal with its U, which suits insulators: a U favours moments, and an order of charges or orbitals that would open a gap can be missed."]}, "run_times": {"this_property": ["Our DFT code, r²SCAN+U single point with electric field gradients, 2 runs (10 atoms, spin-polarised): 50 s (11×11×11 k-mesh) and 1.7 min (2,800 k-points) on 16 vCPUs (AMD EPYC).", "Our DFT code, r²SCAN+U single point (10 atoms, 9×9×9 k-mesh, spin-polarised): 27 s on 16 vCPUs (AMD EPYC).", "Together these used 48 vCPU-minutes."]}}